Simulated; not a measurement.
{"formula": "Y2Cu6Ga", "space_group": "P-3m1", "property": "Bader charges", "method": {"name": "r²SCAN, with Bader's analysis of the density", "program": "our DFT code", "known_error": "In our tests on over 100 crystals, our DFT code's and VASP's mean charges of an element differed by 0.01 e in the median, and by about 0.3 e at most, in perchlorates, where our DFT code's match a calculation with all the electrons."}, "notes": ["A Bader charge is not an oxidation state: in a salt it's usually smaller, and in an alloy it also counts how the atoms share the space.", "Our own script averages the atoms' charges, and gives any maximum of the density on a bond between two like atoms of a non-metal or metalloid to those atoms.", "Electrons between the atoms, as in an electride, count as an atom's unless the density has a maximum there."], "values": {"mean_charges_e": {"Y": 1.67, "Cu": -0.48, "Ga": -0.48}, "mean_basin_volumes_Å3": {"Y": 15.1, "Cu": 15.5, "Ga": 18.6}}, "structure": {"cell": {"a": 5.387, "c": 5.653}, "sites": [["Y", "2d", "1/3", "2/3", 0.1572], ["Cu", "6i", 0.1788, 0.8212, 0.6586], ["Ga", "1a", 0, 0, 0]], "relaxed_in": "r²SCAN", "starting_structure": "a calculated one from the Alexandria database"}, "ground_state": {"method": "r²SCAN", "program": "our DFT code", "energy_above_hull_meV_per_atom": 70, "magnetic_order": "none"}, "run_times": {"this_property": ["Our DFT code, r²SCAN single point with Bader charges (9 atoms, 9×9×9 k-mesh): 28 s on 4 vCPUs (AMD EPYC)."]}}